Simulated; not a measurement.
{"formula": "Ni8GaB2", "space_group": "C2/m", "property": "plasma frequency and Fermi velocity", "method": {"name": "r²SCAN", "program": "The DFT code and BoltzTraP2 26.3.1", "known_error": "In our tests on 28 metals, its plasma frequencies missed the measured ones by 13% in the median and were mostly too high, most of all in the magnets Fe and FeSn, at 1.7 and 2.6 times the measured."}, "notes": ["BoltzTraP2 interpolated the bands from 12416 irreducible k-points. The sums over the Fermi surface are at 300 K, without spin–orbit coupling. The plasma frequency is Drude's, unscreened. All electrons are taken to have one mean free path λ, which isn't calculated. Correlations that make electrons heavier are left out."], "structure": {"cell": {"a": 6.286, "b": 9.26, "c": 3.905, "beta": 105.12}, "sites": [["Ni", "4g", 0, 0.2531, 0], ["Ni", "4i", 0.3946, 0, 0.2018], ["Ni", "8j", 0.2008, 0.1306, 0.5868], ["Ga", "2a", 0, 0, 0], ["B", "4h", 0, 0.3154, 0.5]], "relaxed_in": "r²SCAN", "starting_structure": "a calculated one from the Alexandria database"}, "values": {"plasma_frequency_eV": 3.54, "rms_fermi_velocity_1e5_m_per_s": 2.85, "resistivity_times_mean_free_path_1e-16_ohm_m2": 12.0, "lowest_plasma_frequency_eV": 3.23, "highest_plasma_frequency_eV": 3.95, "resistivity_times_mean_free_path_along_best_axis_1e-16_ohm_m2": 9.96, "resistivity_times_mean_free_path_along_worst_axis_1e-16_ohm_m2": 13.6}, "ground_state": {"method": "r²SCAN", "program": "dft", "energy_above_hull_meV_per_atom": 82, "magnetic_order": "none"}, "notes_on_the_results": {"notes": ["The plasma frequency is 3.95 eV at 13° from [10−1], 3.40 along b and 3.23 at 14° from [101], with a root mean square of 3.54. On their own k-mesh, these sums have 0.59 states per eV and atom at the Fermi level.", "The resistivity times λ is 9.96 × 10⁻¹⁶ Ω m² at 14° from [10−1], 13.1 at 13° from [101] and 13.6 along b, with a harmonic mean of 12.0."]}, "run_times": {"this_property": ["r²SCAN single point with band energies, 26 runs (11 atoms, 441 k-points): from 11 s (bands at 192 k-points) to 58 s (bands at 955 k-points) on 16 vCPUs, summing to 10 min.", "BoltzTraP2, band interpolation and Boltzmann transport, 3 runs (11 atoms, 8 bands): from 5 s (589 irreducible k-points) to 13 s (1,486 irreducible k-points) on 4 vCPUs (AMD EPYC), summing to 24 s.", "BoltzTraP2, band interpolation and Boltzmann transport, 2 runs (11 atoms, 8 bands): 48 s (4,313 irreducible k-points) and 8.2 min (12,416 irreducible k-points) on 32 vCPUs.", "Together these used 7.5 vCPU-hours."]}}